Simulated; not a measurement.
{"formula": "Rb4LiPa3Te8", "space_group": "R-3m", "property": "Bader charges", "method": {"name": "r²SCAN+rVV10, with Bader's analysis of the density", "program": "our DFT code", "known_error": "In our tests on over 100 crystals, our DFT code's and VASP's mean charges of an element differed by 0.01 e in the median, and by about 0.3 e at most, in perchlorates, where our DFT code's match a calculation with all the electrons."}, "notes": ["A Bader charge is not an oxidation state: in a salt it's usually smaller, and in an alloy it also counts how the atoms share the space.", "Our own script averages the atoms' charges, and gives any maximum of the density on a bond between two like atoms of a non-metal or metalloid to those atoms.", "Electrons between the atoms, as in an electride, count as an atom's unless the density has a maximum there.", "The values leave out spin–orbit coupling.", "The remaining notes are on the crystal's structure and ground state.", "Few compounds of Pa have been made, so a missing competing phase is likelier than usual.", "A partly filled 5f shell has several states in r²SCAN, and a calculation can end in one that is up to 0.1 eV per atom above the lowest, with another gap and another ranking of the magnetic orders. In our tests, r²SCAN's volumes for metals with moments on uranium, plutonium or americium ran from 6% too small to 15% too large.", "The ground state's moments on protactinium are the spins alone, without the orbital moments that spin–orbit coupling brings. The real moments on protactinium, and their order, may be quite different, and in many such metals they vanish.", "DFT can miss strong correlation in the 5f bands of protactinium, so the real states at the Fermi level may be quite different.", "r²SCAN+rVV10 can give a metal moments that are too large, or that the real one lacks, and can choose the wrong order."], "caution": "The crystal's structure or ground state is in some doubt; see the notes after the results.", "values": {"mean_charges_e": {"Rb": 0.77, "Li": 0.91, "Pa": 1.87, "Te": -1.2}, "mean_basin_volumes_Å3": {"Rb": 29.8, "Li": 4.6, "Pa": 23.9, "Te": 50.2}}, "structure": {"cell": {"a": 9.018, "c": 25.431}, "sites": [["Rb", "3a", 0, 0, 0], ["Rb", "9e", 0.5, 0, 0], ["Li", "3b", 0, 0, 0.5], ["Pa", "9d", 0.5, 0, 0.5], ["Te", "6c", 0, 0, 0.236], ["Te", "18h", 0.1655, 0.8345, 0.0996]], "relaxed_in": "r²SCAN+rVV10", "starting_structure": "a calculated one from the Alexandria database"}, "ground_state": {"method": "r²SCAN+rVV10", "program": "our DFT code", "energy_above_hull_meV_per_atom": 29, "magnetic_order": "ferromagnetic", "kind_of_order_is_decided_in_this_method": false}, "notes_on_the_results": {"notes": ["The remaining notes are on the crystal's structure and ground state.", "The magnetic order is undecided, since the lowest states are too close to rank with confidence.", "The gap depends on the order: in r²SCAN+rVV10 and on the same k-points, another state, with opposed spins and no net moment, has a gap of 0.30 eV.", "Spin–orbit coupling takes the ground state's density of states at the Fermi level from 0.45 to 0.57 per eV per atom."]}, "run_times": {"this_property": ["Our DFT code, r²SCAN+rVV10 single point with Bader charges (16 atoms, 432 k-points, spin-polarised): 4.5 min on 16 vCPUs (Intel Xeon)."]}}